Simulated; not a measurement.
{"formula": "MnTeO3", "space_group": "Pnma", "property": "electric field gradients and quadrupole couplings", "method": {"name": "r²SCAN+U (U = 1.7 eV on Mn)", "program": "dft", "known_error": "In our tests on 74 crystals, none a known magnet or with a U, 83 quadrupole couplings lay typically 10% from the measured ones, but small ones can be far off, and in four salts with nearly degenerate d orbitals Fe's Mössbauer splittings were mostly 1.6 to 3 times too large."}, "notes": ["The gradients are for atoms at rest. Vzz is the tensor's principal value of largest size. A coupling is the size of eQVzz/h, for the isotope's tabulated quadrupole moment Q (Stone, IAEA, INDC(NDS)-0833, 2021). A site's number counts its element's sites in the structure's order.", "Spin–orbit coupling is left out, which can move the gradients at and beside Te. In our tests it moved some heavy elements' by next to nothing, and Bi's in Bi₂Se₃ by over half.", "The gradients are those of the magnetic state, whose order, uneven filling of the orbitals or slight distortion can give a site a gradient or an asymmetry that the structure's symmetry forbids. Where it makes a site's atoms differ, the largest is given. An NQR line leaves out the hyperfine field of that order, which would split it.", "The remaining notes are on the crystal's structure and ground state.", "In our tests on oxides of divalent Mn or Ni, the gap in r²SCAN with a U was mostly too narrow, by up to 1.8 eV.", "r²SCAN+U can choose the wrong magnetic order, or give one to a crystal that really has none."], "caution": "The crystal's structure or ground state is in some doubt; see the notes after the results.", "values": {"sites": {"Mn": {"Vzz_1e21_V_per_m2": 4.24, "asymmetry": 0.32, "Vzz_axis": "at 80° to its shortest bond (to O)", "isotope": "55Mn", "quadrupole_coupling_size_MHz": 33.8, "highest_NQR_line_MHz": 9.95}, "Te": {"Vzz_1e21_V_per_m2": -43.7, "asymmetry": 0.19}, "O1": {"Vzz_1e21_V_per_m2": 10.2, "asymmetry": 0.54, "isotope": "17O", "quadrupole_coupling_size_MHz": 6.33, "highest_NQR_line_MHz": 1.81}, "O2": {"Vzz_1e21_V_per_m2": 9.02, "asymmetry": 0.58, "isotope": "17O", "quadrupole_coupling_size_MHz": 5.58, "highest_NQR_line_MHz": 1.58}}}, "structure": {"cell": {"a": 6.166, "b": 7.805, "c": 5.461}, "sites": [["Mn", "4a", 0, 0, 0], ["Te", "4c", 0.0051, 0.25, 0.4862], ["O", "4c", 0.4387, 0.25, 0.6748], ["O", "8d", 0.1793, 0.5711, 0.634]], "relaxed_in": "r²SCAN+U (U = 1.7 eV on Mn)", "starting_structure": "a calculated one from the Materials Cloud three-dimensional crystals database, as copied in the data set Massive Atomic Diversity"}, "ground_state": {"method": "r²SCAN+U", "program": "dft", "energy_above_hull_meV_per_atom": 38, "magnetic_order": "antiferromagnetic"}, "notes_on_the_results": {"notes": ["By Löwdin's projections, Mn's d orbitals hold 5.21 electrons, and dxy + dx²−y² − (dxz + dyz)/2 − dz² is +0.02, with z along the axis of Vzz. These counts move charge from anions to cations, so they compare only between sites with like neighbours, and to about 0.03 electron. A positive imbalance makes Vzz more positive, but uneven p orbitals, which aren't counted, often outweigh it.", "The remaining notes are on the crystal's structure and ground state.", "Learned potentials relaxed some other structures of this formula and put them higher, and DFT didn't calculate them, so one may still be lower."]}, "run_times": {"this_property": ["r²SCAN+U single point with electric field gradients (20 atoms, 144 k-points, spin-polarised): 32 s on 16 vCPUs (AMD EPYC).", "r²SCAN+U single point (20 atoms, 144 k-points, spin-polarised): 39 s on 16 vCPUs (AMD EPYC).", "Together these used 19 vCPU-minutes."]}}